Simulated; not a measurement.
{"series": "Cl, at the dangling bond that H127 leaves in a stack of SiO₂ on Si(110), and in stacks of the same bonding, by the channel's share of Ge", "what_changes": "the channel's share of Ge", "about": "These values are gathered from the members' own records, and the series may have further members that aren't given here. A pair of members is compared in the methods that have both. The methods disagree on it if two put it in opposite orders, each by more than any stated margin, and it's otherwise too close to tell if one is within that margin. Signs are counted likewise. A percentage is null where the mean size is within the margin. Agreement between methods doesn't show that they're right.", "quantities": [{"quantity": "the binding energy against the free atoms or radicals, in eV, with the Fermi level at mid-gap in the material that each member names", "methods_and_checks": [{"for": ["0%: a dangling bond on Si, backed by three O, with Si"], "about": "Plane-wave PAW DFT, with waves that fade out about a cutoff of 510 eV and end at 561, the one k-point (¼, ¼, ¼) and 0.01 eV of Gaussian smearing. The meta-GGA r²SCAN and the screened hybrid HSE06 each relaxed all the atoms, at a fixed lattice. The learned potential PET-MAD proposed the forms. Each defect is in its lowest held charge, and a group such as OH is whole unless a note says otherwise. A layer's band edges are calculated apart, in the same functional on a k-mesh, and lined up by the potential at its inner atoms. They are the bulk material's, and lack a thin layer's confinement, though a monolayer's are those of the lone sheet. A crystal's have r²SCAN's shift from spin–orbit coupling, which nothing else has, and a glass's lie in the tails of its bands. Against 10 measured activation energies of H₂'s reaction with dangling bonds and of the H's loss, with zero-point terms, HSE06 was 0.35 eV off on average (16% of their size). That missed our marks, but beat predicting no change between like cases. The others' mean misses were: HISS 0.36 eV (17%), r²SCAN 0.39 eV (18%). At the Si and Ge of a channel, its barriers counted from H₂ in the gas were on average 0.33 eV too low (21%), and its energies to free an H atom 0.48 eV too high (18%). Some of the measured barriers count from H₂ dissolved in the oxide, which could move that first error by 0.1 eV (6%) either way. Those are all in Si, SiGe, SiC or SiO₂, and no other material's, passivant's or step's energy was checked. r²SCAN's anharmonic X–H stretches were on average 2.6% from 12 measured ones, some of them on free surfaces. That failed our check, as it did no better between like cases than predicting no change. Against 10 measured levels of dangling bonds at Si and SiC under SiO₂, HSE06 was 0.58 eV off on average (28% of the gap). That failed our check, as it did no better between like cases than predicting no change. On Si its +1/0 levels were on average 0.31 eV too low (28%), and its 0/−1 levels 0.13 eV too high (12%). On SiC those of a C adatom over a second-layer C, which may not be the measured centre, were 2.01 eV too high (62%). Against 46 measured levels of main-group defects in bulk crystals, placed in the middle of such stacks' channels, HSE06 gave a value for 43, and was 0.13 eV off on average (7% of the gap). That missed our marks, but beat predicting no change between like cases. Against 24 measured levels of transition metals placed likewise, HSE06 was 0.18 eV off on average (13% of the gap). That passed our check. Against 9 measured levels in insulators, which are less surely assigned, HSE06 gave a value for 7, and was 0.54 eV off on average (8% of the insulator's calculated gap), mostly too low. That missed our marks, but beat predicting no change between like cases. Against 36 measured valence offsets at insulators, HSE06 was 0.73 eV off on average (36% of their size), mostly too low. That missed our marks, but beat predicting no change between like cases. HSE06's isotropic hyperfine couplings were a median of 22% from 9 measured ones. That missed our marks, but beat predicting no change between like cases. For SiO₂ on Si(110), the HSE06 barrier for holes from Si into amorphous SiO₂, as a mean over its interfaces, is 0.91 eV (20%) under the median of 4 laboratories' measurements. For SiO₂ on Si(110), the HSE06 barrier for electrons from the valence edge of Si into amorphous SiO₂, as a mean over its interfaces, is 0.33 eV (8%) under the median of 2 laboratories' measurements."}, {"for": ["25%: a dangling bond on Si, backed by three O, with Si₀.₇₅Ge₀.₂₅"], "about": "Plane-wave PAW DFT, with waves that fade out about a cutoff of 510 eV and end at 561, the one k-point (¼, ¼, ¼) and 0.01 eV of Gaussian smearing. The meta-GGA r²SCAN and the screened hybrid HSE06 each relaxed all the atoms, at a fixed lattice. The learned potential PET-MAD proposed the forms. Each defect is in its lowest held charge, and a group such as OH is whole unless a note says otherwise. A layer's band edges are calculated apart, in the same functional on a k-mesh, and lined up by the potential at its inner atoms. They are the bulk material's, and lack a thin layer's confinement, though a monolayer's are those of the lone sheet. A crystal's have r²SCAN's shift from spin–orbit coupling, which nothing else has, and a glass's lie in the tails of its bands. Against 10 measured activation energies of H₂'s reaction with dangling bonds and of the H's loss, with zero-point terms, HSE06 was 0.35 eV off on average (16% of their size). That missed our marks, but beat predicting no change between like cases. The others' mean misses were: HISS 0.36 eV (17%), r²SCAN 0.39 eV (18%). At the Si and Ge of a channel, its barriers counted from H₂ in the gas were on average 0.33 eV too low (21%), and its energies to free an H atom 0.48 eV too high (18%). Some of the measured barriers count from H₂ dissolved in the oxide, which could move that first error by 0.1 eV (6%) either way. Those are all in Si, SiGe, SiC or SiO₂, and no other material's, passivant's or step's energy was checked. r²SCAN's anharmonic X–H stretches were on average 2.6% from 12 measured ones, some of them on free surfaces. That failed our check, as it did no better between like cases than predicting no change. Against 10 measured levels of dangling bonds at Si and SiC under SiO₂, HSE06 was 0.58 eV off on average (28% of the gap). That failed our check, as it did no better between like cases than predicting no change. On Si its +1/0 levels were on average 0.31 eV too low (28%), and its 0/−1 levels 0.13 eV too high (12%). On SiC those of a C adatom over a second-layer C, which may not be the measured centre, were 2.01 eV too high (62%). Against 46 measured levels of main-group defects in bulk crystals, placed in the middle of such stacks' channels, HSE06 gave a value for 43, and was 0.13 eV off on average (7% of the gap). That missed our marks, but beat predicting no change between like cases. Against 24 measured levels of transition metals placed likewise, HSE06 was 0.18 eV off on average (13% of the gap). That passed our check. Against 9 measured levels in insulators, which are less surely assigned, HSE06 gave a value for 7, and was 0.54 eV off on average (8% of the insulator's calculated gap), mostly too low. That missed our marks, but beat predicting no change between like cases. Against 36 measured valence offsets at insulators, HSE06 was 0.73 eV off on average (36% of their size), mostly too low. That missed our marks, but beat predicting no change between like cases. HSE06's isotropic hyperfine couplings were a median of 22% from 9 measured ones. That missed our marks, but beat predicting no change between like cases."}], "members": [{"member": "0%: a dangling bond on Si, backed by three O, with Si", "note": "At mid-gap HSE06 has the charge +1 when bare, and 0 with the passivant. The stack was built round an H atom at this site, so a larger passivant may have less room than one that was there as the insulator grew.", "HSE06": 4.39, "HISS": 4.38, "r²SCAN": 4.66}, {"member": "25%: a dangling bond on Si, backed by three O, with Si₀.₇₅Ge₀.₂₅", "note": "At mid-gap HSE06 has the charge +1 when bare, and 0 with the passivant. The stack was built round an H atom at this site, so a larger passivant may have less room than one that was there as the insulator grew. Bare: In r²SCAN the search found a lower electronic state for charge −1, whose energy is given without a relaxation of its own.", "HSE06": 4.54, "HISS": 4.56, "r²SCAN": 4.8}], "agreement": {"margin": 0.05, "all methods": {"on_each_member's_sign": {"agree": 2, "disagree": 0}, "on_each_pair's_order": {"agree": 1, "disagree": 0}}, "HISS against HSE06": {"on_each_member's_sign": {"agree": 2, "disagree": 0}, "on_each_pair's_order": {"agree": 1, "disagree": 0}, "mean_difference": 0.005, "mean_absolute_difference_as_percent_of_the_mean_size": 0.3, "mean_absolute_difference_in_changes_between_members_as_percent_of_their_mean_size": 20.0}, "r²SCAN against HSE06": {"on_each_member's_sign": {"agree": 2, "disagree": 0}, "on_each_pair's_order": {"agree": 1, "disagree": 0}, "mean_difference": 0.265, "mean_absolute_difference_as_percent_of_the_mean_size": 5.9, "mean_absolute_difference_in_changes_between_members_as_percent_of_their_mean_size": 6.7}}}, {"quantity": "the energy that passivation takes up, in eV, with atoms exchanged with their elements and the Fermi level at mid-gap in the material that each member names", "methods_and_checks": [{"for": ["0%: a dangling bond on Si, backed by three O, with Si"], "about": "Plane-wave PAW DFT, with waves that fade out about a cutoff of 510 eV and end at 561, the one k-point (¼, ¼, ¼) and 0.01 eV of Gaussian smearing. The meta-GGA r²SCAN and the screened hybrid HSE06 each relaxed all the atoms, at a fixed lattice. The learned potential PET-MAD proposed the forms. Each defect is in its lowest held charge, and a group such as OH is whole unless a note says otherwise. A layer's band edges are calculated apart, in the same functional on a k-mesh, and lined up by the potential at its inner atoms. They are the bulk material's, and lack a thin layer's confinement, though a monolayer's are those of the lone sheet. A crystal's have r²SCAN's shift from spin–orbit coupling, which nothing else has, and a glass's lie in the tails of its bands. Against 10 measured activation energies of H₂'s reaction with dangling bonds and of the H's loss, with zero-point terms, HSE06 was 0.35 eV off on average (16% of their size). That missed our marks, but beat predicting no change between like cases. The others' mean misses were: HISS 0.36 eV (17%), r²SCAN 0.39 eV (18%). At the Si and Ge of a channel, its barriers counted from H₂ in the gas were on average 0.33 eV too low (21%), and its energies to free an H atom 0.48 eV too high (18%). Some of the measured barriers count from H₂ dissolved in the oxide, which could move that first error by 0.1 eV (6%) either way. Those are all in Si, SiGe, SiC or SiO₂, and no other material's, passivant's or step's energy was checked. r²SCAN's anharmonic X–H stretches were on average 2.6% from 12 measured ones, some of them on free surfaces. That failed our check, as it did no better between like cases than predicting no change. Against 10 measured levels of dangling bonds at Si and SiC under SiO₂, HSE06 was 0.58 eV off on average (28% of the gap). That failed our check, as it did no better between like cases than predicting no change. On Si its +1/0 levels were on average 0.31 eV too low (28%), and its 0/−1 levels 0.13 eV too high (12%). On SiC those of a C adatom over a second-layer C, which may not be the measured centre, were 2.01 eV too high (62%). Against 46 measured levels of main-group defects in bulk crystals, placed in the middle of such stacks' channels, HSE06 gave a value for 43, and was 0.13 eV off on average (7% of the gap). That missed our marks, but beat predicting no change between like cases. Against 24 measured levels of transition metals placed likewise, HSE06 was 0.18 eV off on average (13% of the gap). That passed our check. Against 9 measured levels in insulators, which are less surely assigned, HSE06 gave a value for 7, and was 0.54 eV off on average (8% of the insulator's calculated gap), mostly too low. That missed our marks, but beat predicting no change between like cases. Against 36 measured valence offsets at insulators, HSE06 was 0.73 eV off on average (36% of their size), mostly too low. That missed our marks, but beat predicting no change between like cases. HSE06's isotropic hyperfine couplings were a median of 22% from 9 measured ones. That missed our marks, but beat predicting no change between like cases. For SiO₂ on Si(110), the HSE06 barrier for holes from Si into amorphous SiO₂, as a mean over its interfaces, is 0.91 eV (20%) under the median of 4 laboratories' measurements. For SiO₂ on Si(110), the HSE06 barrier for electrons from the valence edge of Si into amorphous SiO₂, as a mean over its interfaces, is 0.33 eV (8%) under the median of 2 laboratories' measurements."}, {"for": ["25%: a dangling bond on Si, backed by three O, with Si₀.₇₅Ge₀.₂₅"], "about": "Plane-wave PAW DFT, with waves that fade out about a cutoff of 510 eV and end at 561, the one k-point (¼, ¼, ¼) and 0.01 eV of Gaussian smearing. The meta-GGA r²SCAN and the screened hybrid HSE06 each relaxed all the atoms, at a fixed lattice. The learned potential PET-MAD proposed the forms. Each defect is in its lowest held charge, and a group such as OH is whole unless a note says otherwise. A layer's band edges are calculated apart, in the same functional on a k-mesh, and lined up by the potential at its inner atoms. They are the bulk material's, and lack a thin layer's confinement, though a monolayer's are those of the lone sheet. A crystal's have r²SCAN's shift from spin–orbit coupling, which nothing else has, and a glass's lie in the tails of its bands. Against 10 measured activation energies of H₂'s reaction with dangling bonds and of the H's loss, with zero-point terms, HSE06 was 0.35 eV off on average (16% of their size). That missed our marks, but beat predicting no change between like cases. The others' mean misses were: HISS 0.36 eV (17%), r²SCAN 0.39 eV (18%). At the Si and Ge of a channel, its barriers counted from H₂ in the gas were on average 0.33 eV too low (21%), and its energies to free an H atom 0.48 eV too high (18%). Some of the measured barriers count from H₂ dissolved in the oxide, which could move that first error by 0.1 eV (6%) either way. Those are all in Si, SiGe, SiC or SiO₂, and no other material's, passivant's or step's energy was checked. r²SCAN's anharmonic X–H stretches were on average 2.6% from 12 measured ones, some of them on free surfaces. That failed our check, as it did no better between like cases than predicting no change. Against 10 measured levels of dangling bonds at Si and SiC under SiO₂, HSE06 was 0.58 eV off on average (28% of the gap). That failed our check, as it did no better between like cases than predicting no change. On Si its +1/0 levels were on average 0.31 eV too low (28%), and its 0/−1 levels 0.13 eV too high (12%). On SiC those of a C adatom over a second-layer C, which may not be the measured centre, were 2.01 eV too high (62%). Against 46 measured levels of main-group defects in bulk crystals, placed in the middle of such stacks' channels, HSE06 gave a value for 43, and was 0.13 eV off on average (7% of the gap). That missed our marks, but beat predicting no change between like cases. Against 24 measured levels of transition metals placed likewise, HSE06 was 0.18 eV off on average (13% of the gap). That passed our check. Against 9 measured levels in insulators, which are less surely assigned, HSE06 gave a value for 7, and was 0.54 eV off on average (8% of the insulator's calculated gap), mostly too low. That missed our marks, but beat predicting no change between like cases. Against 36 measured valence offsets at insulators, HSE06 was 0.73 eV off on average (36% of their size), mostly too low. That missed our marks, but beat predicting no change between like cases. HSE06's isotropic hyperfine couplings were a median of 22% from 9 measured ones. That missed our marks, but beat predicting no change between like cases."}], "members": [{"member": "0%: a dangling bond on Si, backed by three O, with Si", "note": "At mid-gap HSE06 has the charge +1 when bare, and 0 with the passivant. The stack was built round an H atom at this site, so a larger passivant may have less room than one that was there as the insulator grew.", "HSE06": -3.08, "HISS": -3.18, "r²SCAN": -3.36}, {"member": "25%: a dangling bond on Si, backed by three O, with Si₀.₇₅Ge₀.₂₅", "note": "At mid-gap HSE06 has the charge +1 when bare, and 0 with the passivant. The stack was built round an H atom at this site, so a larger passivant may have less room than one that was there as the insulator grew. Bare: In r²SCAN the search found a lower electronic state for charge −1, whose energy is given without a relaxation of its own.", "HSE06": -3.24, "HISS": -3.35, "r²SCAN": -3.51}], "agreement": {"margin": 0.05, "all methods": {"on_each_member's_sign": {"agree": 2, "disagree": 0}, "on_each_pair's_order": {"agree": 1, "disagree": 0}}, "HISS against HSE06": {"on_each_member's_sign": {"agree": 2, "disagree": 0}, "on_each_pair's_order": {"agree": 1, "disagree": 0}, "mean_difference": -0.105, "mean_absolute_difference_as_percent_of_the_mean_size": 3.3, "mean_absolute_difference_in_changes_between_members_as_percent_of_their_mean_size": 6.2}, "r²SCAN against HSE06": {"on_each_member's_sign": {"agree": 2, "disagree": 0}, "on_each_pair's_order": {"agree": 1, "disagree": 0}, "mean_difference": -0.275, "mean_absolute_difference_as_percent_of_the_mean_size": 8.7, "mean_absolute_difference_in_changes_between_members_as_percent_of_their_mean_size": 6.3}}}]}